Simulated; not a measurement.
{"formula": "Hf5Mn4Pd", "space_group": "P4/mmm", "property": "magnetic ground state among collinear orders", "method": {"name": "r²SCAN", "program": "dft", "known_error": "On metals of V to Ni other than oxides and halides in our tests, it told rightly whether a magnet has a net moment or is an antiferromagnet in 82 of 96, made strong magnets' net moments 14% too large on average, and gave moments to 13 of 22 that have no magnetic order. Its competing phases and elements may have used any of our builds. Put on one zero, their energies agreed within 0.13 meV per atom in nine of ten, but about one magnetic run in fifty ended in another state."}, "notes": ["The moments are spins alone, and a site's is that within a sphere whose radius is about 0.4 of its atom's shortest bond.", "A label such as Hf1 counts that element's sites, in the structure's order.", "The values with spin–orbit coupling rest on a further run, with no atom moved and the spins started along c. All the others leave it out.", "Plain r²SCAN's moments in the antiferromagnetic metals that we tested were about right where the measured ones are large, but 1 to 2 μB too high where those are about 2 μB or less. Plain r²SCAN also gives moments, small or large, to many metals that have no magnetic order.", "r²SCAN's large moments on Mn made several metals' volumes over 5% too large in our tests."], "caution": "Some of these results are doubtful; see the notes after them.", "values": {"magnetic_order": "antiferromagnetic", "kind_of_order_is_decided_in_this_method": false, "net_moment_μB_per_formula_unit": 0.0, "site_moments_μB": {"Hf1": [0.46, -0.46], "Hf2": [0.26, -0.26], "Hf3": [0.04, -0.04], "Mn1": [3.43, -3.43], "Mn2": [0.14, -0.14]}, "with_spin_orbit": {"sizes_of_spin_moments_μB": {"Hf": {"from": 0.04, "to": 0.44}, "Mn": {"from": 0.15, "to": 3.48}}}, "without_it_on_the_same_k_points": {"sizes_of_spin_moments_μB": {"Hf": {"from": 0.04, "to": 0.43}, "Mn": {"from": 0.15, "to": 3.48}}}, "list_of_orders": [{"order": "the ground state's order (spins opposed in none of the Mn1–Mn1 pairs at 3.19 Å, none at 3.65 Å and all at 13.07 Å)", "energy_meV_per_magnetic_atom": -3.1}, {"order": "parallel spins", "energy_meV_per_magnetic_atom": 0}, {"order": "spins opposed in none of the Mn1–Mn1 pairs at 3.19 Å, all at 3.65 Å and none at 13.07 Å", "energy_meV_per_magnetic_atom": 54}, {"order": "spins opposed in none of the Mn1–Mn1 pairs at 3.19 Å, all at 3.65 Å and all at 13.07 Å", "energy_meV_per_magnetic_atom": 57}, {"order": "spins opposed in all of the Mn1–Mn1 pairs at 3.19 Å, none at 3.65 Å and none at 13.07 Å", "energy_meV_per_magnetic_atom": 249}]}, "structure": {"cell": {"a": 3.193, "c": 16.712}, "sites": [["Hf", "1a", 0, 0, 0], ["Hf", "2g", 0, 0, 0.2138], ["Hf", "2g", 0, 0, 0.3953], ["Mn", "2h", 0.5, 0.5, 0.1091], ["Mn", "2h", 0.5, 0.5, 0.3081], ["Pd", "1d", 0.5, 0.5, 0.5]], "relaxed_in": "r²SCAN", "starting_structure": "a calculated one from the Alexandria database"}, "ground_state": {"method": "r²SCAN", "program": "dft", "energy_above_hull_meV_per_atom": 103}, "notes_on_the_results": {"notes": ["By their coarse meshes of k-points, the list's energies can be several meV off.", "The magnetic order is undecided, since the lowest states are too close to rank with confidence. One of them has a net moment of 5.1 μB per formula unit, and the values are for another. Spins are parallel out to 12.77 Å, and opposed in all of the Mn1–Mn1 pairs at 13.07 Å and in none at 13.16 Å. The spins form (001) layers 3.6 to 13.1 Å apart, two up and two down.", "This is the lowest state found from 33 collinear starts. The list's distances and energies, per magnetic atom, are from rougher runs with fewer k-points, on the structure relaxed from parallel spins. With the full k-points, and relaxed only where that promised a gain, this state lies 2.3 meV per magnetic atom below parallel spins. Relaxing this order promised next to no gain, so its structure is the one to which the parallel start relaxed. The list leaves out further states, from +74 up. The atoms that count as magnetic here are half of the Mn."]}}